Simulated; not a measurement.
{"formula": "Sb2Te2S", "space_group": "R-3m", "property": "shifts of the vibrations at Γ with pressure", "method": {"name": "harmonic modes at Γ, from force constants by displacements in r²SCAN+rVV10, in cells with 1% less and more volume, with the shape and atoms relaxed", "program": "The DFT code, with our own scripts for the modes and their slopes", "known_error": "In our tests on 14 insulators without moments, half of 62 measured slopes, all under 10 cm⁻¹ per GPa, were met within 0.4, and nine in ten within 1.1."}, "notes": ["A Grüneisen parameter is −d ln ν/d ln V, and a slope is that times the frequency over the bulk modulus, both at zero pressure and 0 K.", "Under 50 cm⁻¹ neither a Grüneisen parameter nor a slope counts as a value, since a small error in the forces can change them much.", "In our tests, two codes' Grüneisen parameters differed by up to 0.15 for lines above 170 cm⁻¹, and mostly by up to 0.4 for those from 90 to 150, and none under 90 was compared. For a line near 90 cm⁻¹ that pressure softens fast, they were −5.9 and −4.4.", "Polar modes are taken at their transverse frequencies.", "The values leave out spin–orbit coupling.", "The remaining notes are on the crystal's structure and ground state.", "Without spin–orbit coupling, a narrow gap in r²SCAN+rVV10 of a compound of Sb, Te, Hg or Tl can be too wide as well as too narrow.", "With spin–orbit coupling a gap in r²SCAN+rVV10 is usually too narrow, so it needn't be nearer the real one than the gap without."], "structure": {"cell": {"a": 4.156, "c": 30.055}, "sites": [["Sb", "6c", 0, 0, 0.3887], ["Te", "6c", 0, 0, 0.2199], ["S", "3a", 0, 0, 0]], "relaxed_in": "r²SCAN+rVV10", "starting_structure": "a calculated one from the Alexandria database"}, "values": {"highest_mode_slope_cm-1_per_GPa": -0.5, "highest_mode_gruneisen_parameter": -0.07, "least_gruneisen_parameter_of_modes_from_50_cm-1": -0.07, "modes": [{"frequency_cm-1": 42, "symmetry": "Eg", "allowed_in": "Raman", "gruneisen_parameter": null, "slope_cm-1_per_GPa": null, "kinetic_energy_and_motion": "Sb 61%, Te 39%"}, {"frequency_cm-1": 70, "symmetry": "A1g", "allowed_in": "Raman", "gruneisen_parameter": 1.6, "slope_cm-1_per_GPa": 4.0, "kinetic_energy_and_motion": "Te 62%, Sb 38%"}, {"frequency_cm-1": 78, "symmetry": "Eu", "allowed_in": "infrared", "gruneisen_parameter": 1.7, "slope_cm-1_per_GPa": 4.7, "kinetic_energy_and_motion": "Sb 53%, Te 34%; stretches Sb–Te"}, {"frequency_cm-1": 121, "symmetry": "Eg", "allowed_in": "Raman", "gruneisen_parameter": 0.8, "slope_cm-1_per_GPa": 3.3, "kinetic_energy_and_motion": "Te 61%, Sb 39%; stretches Sb–Te"}, {"frequency_cm-1": 167, "symmetry": "A2u", "allowed_in": "infrared", "gruneisen_parameter": 0.3, "slope_cm-1_per_GPa": 1.8, "kinetic_energy_and_motion": "Te 52%, Sb 40%; stretches Sb–Te"}, {"frequency_cm-1": 169, "symmetry": "Eu", "allowed_in": "infrared", "gruneisen_parameter": 0.6, "slope_cm-1_per_GPa": 3.7, "kinetic_energy_and_motion": "S 81%, Te 18%"}, {"frequency_cm-1": 189, "symmetry": "A1g", "allowed_in": "Raman", "gruneisen_parameter": 0.33, "slope_cm-1_per_GPa": 2.2, "kinetic_energy_and_motion": "Sb 62%, Te 38%; stretches Sb–Te"}, {"frequency_cm-1": 208, "symmetry": "A2u", "allowed_in": "infrared", "gruneisen_parameter": -0.07, "slope_cm-1_per_GPa": -0.5, "kinetic_energy_and_motion": "S 86%"}], "bulk_modulus_GPa": 29, "percent_change_of_axes_for_1_percent_of_volume": {"a": 0.15, "c": 0.7}}, "ground_state": {"method": "r²SCAN+rVV10", "program": "dft", "energy_above_hull_meV_per_atom": 2, "magnetic_order": "none"}, "notes_on_the_results": {"notes": ["A separate calculation of its harmonic spectrum, by frozen waves, found no imaginary mode at its own wavevectors."]}, "run_times": {"this_property": ["r²SCAN+rVV10 relaxation in a fixed cell, 5 runs (5 atoms, 338 k-points): from 5 s (1 step) to 9 s (4 steps) on 16 vCPUs (AMD EPYC), summing to 33 s.", "r²SCAN+rVV10 finite-difference Γ-point phonons with their ground state, 4 runs (5 atoms): from 22 s (338 k-points) to 49 s (1,058 k-points) on 16 vCPUs (AMD EPYC), summing to 2.5 min.", "Together these used 49 vCPU-minutes."]}}